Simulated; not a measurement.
{"formula": "Ti6TaIn", "space_group": "R-3m", "property": "magnetic ground state among collinear orders", "method": {"name": "r²SCAN", "program": "dft", "known_error": "On metals with no moment on V to Ni or in an f shell in our tests, it told rightly whether a magnet has a net moment or is an antiferromagnet in 4 of 7, gave moments to 7 of 18 that have no magnetic order, and made weak magnets' moments several times too large. Its competing phases and elements may have used any of our builds. Put on one zero, their energies agreed within 0.13 meV per atom in nine of ten, but about one magnetic run in fifty ended in another state."}, "notes": ["The moments are spins alone, and a site's is that within a sphere whose radius is about 0.4 of its atom's shortest bond.", "A label such as Ti1 counts that element's sites, in the structure's order.", "The values with spin–orbit coupling rest on a further run, with no atom moved and the spins started along c. All the others leave it out.", "The polarisation is averaged over about 0.1 eV.", "r²SCAN can give a metal moments that are too large, or that the real one lacks, and can choose the wrong order."], "caution": "Some of these results are doubtful; see the notes after them.", "structure": {"cell": {"a": 4.697, "c": 22.816}, "sites": [["Ti", "6c", 0, 0, 0.1208], ["Ti", "6c", 0, 0, 0.2497], ["Ti", "6c", 0, 0, 0.3694], ["Ta", "3a", 0, 0, 0], ["In", "3b", 0, 0, 0.5]], "relaxed_in": "r²SCAN", "starting_structure": "a calculated one from the Alexandria database"}, "values": {"magnetic_order": "ferrimagnetic", "kind_of_order_is_decided_in_this_method": false, "net_moment_μB_per_formula_unit": 5.64, "magnetisation_T": 0.45, "site_moments_μB": {"Ti1": 0.96, "Ti2": 1.19, "Ti3": 0.19, "Ta": -0.5, "In": -0.08}, "spin_polarisation_at_fermi_level_percent": 19, "with_spin_orbit": {"sizes_of_spin_moments_μB": {"Ti": {"from": 0.19, "to": 1.19}, "Ta": 0.51}, "net_spin_moment_μB_per_formula_unit": 5.52}, "without_it_on_the_same_k_points": {"sizes_of_spin_moments_μB": {"Ti": {"from": 0.18, "to": 1.19}, "Ta": 0.52}, "net_spin_moment_μB_per_formula_unit": 5.48}, "list_of_orders": [{"order": "the ground state's order (spins opposed in all of the Ta–Ti1 pairs at 2.76 Å, all of the Ta–Ti3 pairs at 2.83 Å, none of the Ti2–Ti3 pairs at 2.92 Å, none of the Ti1–Ti2 pairs at 2.94 Å and all of the Ta–Ti2 pairs at 3.32 Å)", "energy_meV_per_magnetic_atom": 0}, {"order": "spins opposed in all of the Ti2–Ti3 pairs at 2.92 Å and none of the Ti1–Ti2 pairs at 2.94 Å (0.7 to 1.1 μB on Ti and no moment on Ta)", "energy_meV_per_magnetic_atom": 3.3}, {"order": "spins opposed in all of the Ta–Ti1 pairs at 2.76 Å, all of the Ta–Ti3 pairs at 2.83 Å, none of the Ti2–Ti3 pairs at 2.92 Å, all of the Ti1–Ti2 pairs at 2.94 Å and all of the Ta–Ti2 pairs at 3.32 Å", "energy_meV_per_magnetic_atom": 52}]}, "ground_state": {"method": "r²SCAN", "program": "dft", "energy_above_hull_meV_per_atom": 39}, "notes_on_the_results": {"notes": ["By their coarse meshes of k-points, the list's energies can be several meV off.", "The magnetic order is undecided, since the lowest states are too close to rank with confidence. One of them has opposed spins and no net moment, and the values are for another.", "This is the lowest state found from 23 collinear starts. The list's distances and energies, per magnetic atom, are from rougher runs with fewer k-points, on the structure relaxed from parallel spins. Some spins of a parallel start turned over by themselves, so there is no relaxed parallel state to compare with. The list leaves out further states, from +56 up. The atoms that count as magnetic here are 2/3 of the Ti."]}}